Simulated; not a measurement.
{"formula": "CaZnCl4", "space_group": "I4_1/a", "property": "spin–orbit splittings at the band edges", "method": {"name": "r²SCAN with spin–orbit coupling", "program": "dft", "known_error": "In our tests on 11 semiconductors with no atom heavier than tellurium, r²SCAN's split-off energies were typically 5% under the measured ones (in Carrier and Wei, arXiv:cond-mat/0403409), while its gaps are usually too narrow, and its spin splittings have had only one test against measurement (Sakano et al., arXiv:1205.3005)."}, "notes": ["The bands, and so the gap, were made self-consistent with spin–orbit coupling, with no atom moved.", "The crystal has an inversion, which with time reversal keeps every level twofold, so no band's spins are split.", "The remaining notes are on the crystal's structure and ground state.", "The gap of a halide in r²SCAN is typically 25 to 35% too narrow, by our tests."], "caution": "The crystal's structure or ground state is in some doubt; see the notes after the results.", "values": {"r²SCAN_gap_without_the_coupling_eV": 5.16, "r²SCAN_gap_with_the_coupling_eV": 5.13, "valence_top_at": "Γ", "conduction_bottom_at": "Γ", "valence_split_off_energy_eV": 0.094, "valence_spin_splitting_meV": 0, "valence_spin_splitting_coefficient_α_eV_Å": 0, "conduction_spin_splitting_meV": 0, "conduction_spin_splitting_coefficient_α_eV_Å": 0}, "structure": {"origin_choice": 2, "cell": {"a": 6.347, "c": 13.93}, "sites": [["Ca", "4a", 0, 0.25, 0.125], ["Zn", "4b", 0, 0.25, 0.625], ["Cl", "16f", 0.1661, 0.0157, 0.2938]], "relaxed_in": "r²SCAN", "starting_structure": "a calculated one from the Alexandria database"}, "ground_state": {"method": "r²SCAN", "program": "dft", "energy_above_hull_meV_per_atom": 14, "magnetic_order": "none"}, "notes_on_the_results": {"notes": ["Without the coupling, the valence edge at Γ has three levels within 106 meV. With it, the second pair of levels there lies 29 meV lower than the first, and the third 155 meV lower. That fits one threefold level which the crystal field has split, with a split-off energy of 94 meV, though the levels' orbitals weren't examined.", "Without the coupling, the conduction edge isn't a threefold level that lies clear of the other bands, so it gets no split-off energy.", "The remaining notes are on the crystal's structure and ground state.", "Learned potentials relaxed some other structures of this formula and put them higher, and DFT didn't calculate them, so one may still be lower."]}, "run_times": {"this_property": ["r²SCAN+SOC single point with band energies (12 atoms, 32 k-points, with a search for the band edges over many further k-points): 11 s on 16 vCPUs (Intel Xeon)."]}}